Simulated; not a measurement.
{"formula": "BaLa2CrO5", "space_group": "Immm", "property": "magnetic ordering temperature, exchange couplings and magnons", "method": {"name": "r²SCAN linear response, with a classical Monte Carlo", "program": "The DFT code and UppASD 6.0.2", "known_error": "On insulators it came within a fifth of the measured ordering temperature for 10 of 16 in our first test, but within a quarter for only 3 of 11 in a second, where it gave 0.5 to 5 times the measured one."}, "notes": ["The spins are turned slightly, with all the electrons free to relax, and the energy is mapped on E = −Σ J e·e over pairs of unit vectors, so a positive J favours parallel spins.", "The response is on a k-mesh of 343 points, with 192 empty bands and a smearing of 0.1 eV.", "The response leaves out the U with which the crystal was relaxed.", "The Curie–Weiss temperature is much rougher than an ordering temperature, and can have the wrong sign where couplings compete.", "The remaining notes are on the crystal's structure and ground state.", "In our tests on oxides, the gap in r²SCAN with a U missed measured ones by 0.5 eV on average, and was about as often too wide as too narrow.", "r²SCAN+U can choose the wrong magnetic order, or give one to a crystal that really has none."], "caution": "Some of these results are doubtful; see the notes after them.", "values": {"neel_temperature_K": null}, "structure": {"cell": {"a": 3.87, "b": 6.067, "c": 12.182}, "sites": [["Ba", "2a", 0, 0, 0], ["La", "4j", 0.5, 0, 0.2956], ["Cr", "2c", 0.5, 0.5, 0], ["O", "2d", 0.5, 0, 0.5], ["O", "8l", 0, 0.2446, 0.3545]], "relaxed_in": "r²SCAN+U (U = 1 eV on Cr)", "starting_structure": "a guess, made by putting other elements into a structure that a learned potential had relaxed, and scaling its cell"}, "ground_state": {"method": "r²SCAN+U", "program": "dft", "energy_above_hull_meV_per_atom": 112, "magnetic_order": "antiferromagnetic"}, "notes_on_the_results": {"notes": ["Since this calculation closes the gap, none of the figures below is given as a value.", "In this calculation it is a metal, although the ground state has a gap, so what follows are a metal's couplings and may be far from the insulator's. Its spins are Cr 3.87 μB, with what they induce around them.", "The chief couplings in meV, each with the first atom's number of such neighbours and how their spins lie: Cr–Cr −48.4 (2 at 3.87 Å, opposed), +0.06 (8 at 7.07 Å, half opposed), +0.6 (2 at 7.74 Å, parallel).", "All of one atom's couplings add up to: Cr +98.4 meV. In such a sum each counts as positive where it favours this order. The model fades them out between 7 and 14 Å, and each sum is of the faded ones, though the chief couplings are given whole. In the model, parallel spins lie 97 meV per spin above this order, with the structure held.", "In the model this order is stable against every small turn, so no spiral, canting or other order lies lower.", "In a classical Monte Carlo (UppASD) it orders at 32 K, against 380 K in mean field. Its couplings of over a twentieth of the strongest join the spins only into chains. The Monte Carlo's figure then rests on what little holds the order together, and on the shape of the sample that was simulated, so it isn't given as a value. Whether and where the real crystal orders would also depend on quantum fluctuations and on the anisotropy, which is left out. The Curie–Weiss temperature is −370 K.", "Magnons, by UppASD's linear spin-wave theory without anisotropy: their band is 52 meV wide, and long waves travel at 30 km/s in the fastest direction and 1.8 in the slowest. The higher magnons would be broadened by the electrons' spin flips.", "The remaining notes are on the crystal's structure and ground state.", "The lowest calculated mixture of competing phases rests on the fitted energy of Cr, with which that metal's compounds are usually off by 0.1 eV for each of its atoms, and seldom by over 0.3. Alloys and other metal-rich compounds of Cr are left out in r²SCAN+U, and one of them might lower the mixture."]}, "run_times": {"this_property": ["r²SCAN single point (18 atoms, 63 k-points, spin-polarised, light settings): 15 s on 16 vCPUs (AMD EPYC).", "r²SCAN single point with exchange couplings (18 atoms, 7×7×7 k-mesh, spin-polarised): 36 min on 16 vCPUs (AMD EPYC).", "UppASD, classical Heisenberg Monte Carlo temperature scan with the model's ground state and spin waves (2 spins and 76 couplings per cell, supercells of some thousands of spins): 19 s on 16 vCPUs (Intel Xeon).", "Together these used 9.6 vCPU-hours."]}}